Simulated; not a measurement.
{"formula": "Sr3MnNb2O9", "space_group": "P-3m1", "property": "band gap and magnetic moments under pressure", "method": {"name": "r²SCAN+U (U = 1.7 eV on Mn), from cells of slightly less and more volume with the shape and atoms relaxed, at 0 K", "program": "dft", "known_error": "In our tests of r²SCAN on nine mostly stiff crystals without moments, the gap's dE/d ln V was on average 1.0 eV from the measured one and its dE/dP 7 meV per GPa, though a soft crystal's error per GPa can be many times that, and those tests say nothing of a magnet's slopes."}, "notes": ["The remaining notes are on the crystal's structure and ground state.", "In our tests on oxides of divalent Mn or Ni, the gap in r²SCAN with a U was mostly too narrow, by up to 1.8 eV.", "r²SCAN+U can choose the wrong magnetic order, or give one to a crystal that really has none."], "caution": "Some of these results are doubtful; see the notes after them.", "structure": {"cell": {"a": 5.717, "c": 7.043}, "sites": [["Sr", "1a", 0, 0, 0], ["Sr", "2d", "1/3", "2/3", 0.3314], ["Mn", "1b", 0, 0, 0.5], ["Nb", "2d", "1/3", "2/3", 0.8235], ["O", "3e", 0.5, 0, 0], ["O", "6i", 0.1712, 0.8288, 0.6776]], "relaxed_in": "r²SCAN+U (U = 1.7 eV on Mn)", "starting_structure": "a calculated one from the Open Quantum Materials Database"}, "values": {"gap_slope_with_pressure_meV_per_GPa": null, "gap_slope_with_log_volume_eV": null, "least_direct_gap_slope_with_log_volume_eV": null, "log_moment_slope_with_log_volume": null, "hydrostatic_bulk_modulus_GPa": null}, "ground_state": {"method": "r²SCAN+U", "program": "dft", "energy_above_hull_meV_per_atom": 7, "band_gap_eV": 1.45, "magnetic_order": "antiferromagnetic"}, "notes_on_the_results": {"notes": ["Under pressure the cell has a strain that costs next to nothing, so no slope is given.", "A small strain leads to a lower energy, so the structure may be unstable, and these results are for it with its symmetry kept.", "The remaining notes are on the crystal's structure and ground state.", "The crystal lies 7 meV per atom above another structure of this formula, one from our own calculations in space group P321."]}, "run_times": {"this_property": ["r²SCAN+U relaxation in a fixed cell, 5 runs (30 atoms, 96 k-points, spin-polarised): from 47 s (3 steps) to 1.7 min (7 steps) on 16 vCPUs (AMD EPYC), summing to 6.4 min."]}}